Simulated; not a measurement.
{"formula": "YInGa2Br6", "space_group": "R3", "property": "orbital make-up of the electronic states", "method": {"name": "r²SCAN+rVV10, with Löwdin's projections of the states", "program": "our DFT code", "known_error": "In our tests on 61 crystals, our DFT code and VASP agreed within 0.05 eV on a centre and 1 point on a share nine times in ten, but another choice of orbitals often changes a share by 10 to 60% of itself, and typically moves a centre by 0.1 eV, or by 0.3 for an early metal's d and 0.7 for a metal's p."}, "notes": ["Our DFT code projects the states on free atoms' orbitals, made orthogonal by Löwdin's method, and our own script averages over energy, so counts and shares are approximate.", "A shell's centre is the mean energy of the middle 80% of its filled states, over all its element's atoms, and its marks are the means around their 10% and 90% points. Its count includes its share of the bonds, so a formally empty shell has one too.", "Energies are from the valence-band top, and states are counted down to −17 eV. A shell may have gaps between its marks, so its centre is a mean and needn't be a level. Weight in a distant band can pull a mark far out, and the centre too.", "The shares of the highest filled and the lowest empty state are means over any states that are degenerate with them. Those within 0.3 eV can differ, since a flatter band nearby can outweigh that state.", "The rest of the states lies in shells that aren't named, such as most elements' outer s, or in no orbital, as between the atoms. Most metals' empty p shells aren't projected on, so their neighbours' counts and shares take in part of that weight.", "The d shell of Y is wide enough to take in part of the neighbours' states, so its weight in the filled states can be too high.", "These states are calculated without spin–orbit coupling, which would split Br 4p and In 5p.", "The remaining notes are on the crystal's structure and ground state.", "The gap of a halide in r²SCAN+rVV10 is typically 25 to 35% too narrow, by our tests."], "values": {"filled_shells": {"Y 4d": {"electrons_per_atom": 1.7, "centre_eV": null, "lower_mark_eV": null, "upper_mark_eV": -1.2}, "In 5s": {"electrons_per_atom": 1.9, "centre_eV": -2.4, "lower_mark_eV": -4.6, "upper_mark_eV": -0.3}, "In 5p": {"electrons_per_atom": 0.8, "centre_eV": null, "lower_mark_eV": null, "upper_mark_eV": -2.1}, "Ga 4s": {"electrons_per_atom": 1.9, "centre_eV": -3.15, "lower_mark_eV": -5.2, "upper_mark_eV": -0.4}, "Ga 4p": {"electrons_per_atom": 0.9, "centre_eV": null, "lower_mark_eV": null, "upper_mark_eV": -1.8}, "Br 4p": {"electrons_per_atom": 5.3, "centre_eV": -2.57, "lower_mark_eV": -4.0, "upper_mark_eV": -1.3}}, "shares_within_0.3_eV_of_the_valence_band_top_percent": {"Br 4p": 51, "Ga 4s": 27, "In 5s": 15, "Y 4d": 3, "Ga 4p": 2, "the rest": 2}, "shares_within_0.3_eV_of_the_conduction_band_bottom_percent": {"Y 4d": 39, "Ga 4p": 28, "In 5p": 20, "Br 4p": 5, "the rest": 8}, "shares_of_the_highest_filled_state_percent": {"Br 4p": 48, "Ga 4s": 43, "Y 4d": 4, "Ga 4p": 2, "In 5s": 1, "In 5p": 1, "the rest": 1}, "shares_of_the_lowest_empty_state_percent": {"Y 4d": 51, "Ga 4p": 20, "In 5p": 20, "Br 4p": 1, "the rest": 7}}, "structure": {"cell": {"a": 7.767, "c": 19.821}, "sites": [["Y", "3a", 0, 0, 0], ["In", "3a", 0, 0, 0.4841], ["Ga", "3a", 0, 0, 0.1997], ["Ga", "3a", 0, 0, 0.6831], ["Br", "9b", 0.0487, 0.351, 0.5915], ["Br", "9b", 0.0655, 0.6939, 0.7566]], "relaxed_in": "r²SCAN+rVV10", "starting_structure": "a calculated one from the Alexandria database"}, "ground_state": {"method": "r²SCAN+rVV10", "program": "our DFT code", "energy_above_hull_meV_per_atom": 111, "magnetic_order": "none"}, "notes_on_the_results": {"notes": ["Part of Y 4d lies far down, among the s bands, which pull its lower mark down to −13.5 eV, and can pull its centre too, which comes out at −3.92 eV, so neither is given as a value.", "Part of In 5p lies far down, among the s bands, which pull its lower mark down to −14.7 eV, and can pull its centre too, which comes out at −4.81 eV, so neither is given as a value.", "Part of Ga 4p lies far down, among the s bands, which pull its lower mark down to −14.7 eV, and can pull its centre too, which comes out at −4.50 eV, so neither is given as a value."]}, "run_times": {"this_property": ["Our DFT code, r²SCAN+rVV10 single point with density of states (10 atoms, 4×4×4 k-mesh, 9×9×9 k-mesh for the density of states): 71 s on 16 vCPUs (Intel Xeon)."]}}